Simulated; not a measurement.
{"formula": "MnRu2Ir5", "space_group": "I4/mmm", "property": "Bader charges", "method": {"name": "r²SCAN, with Bader's analysis of the density", "program": "our DFT code", "known_error": "In our tests on over 100 crystals, our DFT code's and VASP's mean charges of an element differed by 0.01 e in the median, and by about 0.3 e at most, in perchlorates, where our DFT code's match a calculation with all the electrons."}, "notes": ["A Bader charge is not an oxidation state: in a salt it's usually smaller, and in an alloy it also counts how the atoms share the space.", "Our own script averages the atoms' charges, and gives any maximum of the density on a bond between two like atoms of a non-metal or metalloid to those atoms.", "Electrons between the atoms, as in an electride, count as an atom's unless the density has a maximum there.", "The values leave out spin–orbit coupling.", "The remaining notes are on the crystal's structure and ground state.", "r²SCAN can give a metal moments that are too large, or that the real one lacks, and can choose the wrong order."], "structure": {"cell": {"a": 3.808, "c": 15.34}, "sites": [["Mn", "2a", 0, 0, 0], ["Ru", "4e", 0, 0, 0.2491], ["Ir", "2b", 0, 0, 0.5], ["Ir", "8g", 0, 0.5, 0.127]], "relaxed_in": "r²SCAN", "starting_structure": "a calculated one from the Alexandria database"}, "values": {"mean_charges_e": {"Mn": 1.0, "Ru": 0.29, "Ir": -0.32}, "mean_basin_volumes_Å3": {"Mn": 9.1, "Ru": 12.6, "Ir": 15.4}}, "ground_state": {"method": "r²SCAN", "program": "our DFT code", "energy_above_hull_meV_per_atom": 14, "magnetic_order": "ferromagnetic"}, "run_times": {"this_property": ["Our DFT code, r²SCAN single point with Bader charges (8 atoms, 800 k-points, spin-polarised): 62 s on 4 vCPUs (AMD EPYC)."]}}